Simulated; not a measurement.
{"formula": "Na2Ga2GeS6", "space_group": "Fdd2", "property": "the gap and the moments in a hybrid functional", "method": {"name": "a hybrid functional, starting from the crystal as relaxed in r²SCAN", "program": "dft", "settings": {"hybrid": "B3LYP"}, "run_in": "B3LYP", "as_run": ["The DFT code calculated the crystal as relaxed in r²SCAN, with no atom moved, in B3LYP, which has 20% exact exchange at every range, with parameters fitted to molecules."], "in_general": "Bands and any moments are made self-consistent in the hybrid from the ground state's magnetic order, with atoms held and without spin–orbit coupling. The less a crystal screens, the more exact exchange it needs. In our tests against 125 nonmagnetic solids' measured gaps, HSE06 was mostly nearer where PBE0 gave under 5 eV, which averaged 0.5 too wide. PBE0 was nearer above. Beyond 6.5 eV both fell short. The DFT code gives the levels and the moments, and our own scripts find the band edges among them."}, "notes": ["The DFT code calculated the crystal as relaxed in r²SCAN, with no atom moved, in B3LYP, which has 20% exact exchange at every range, with parameters fitted to molecules."], "structure": {"cell": {"a": 12.588, "b": 22.667, "c": 7.322}, "sites": [["Na", "16b", 0.0834, 0.2049, 0], ["Ga", "16b", 0.1092, 0.1171, 0.538], ["Ge", "8a", 0, 0, 0.2536], ["S", "16b", 0.0502, 0.4251, 0.5806], ["S", "16b", 0.0643, 0.3612, 0.0689], ["S", "16b", 0.1109, 0.2735, 0.6763]], "relaxed_in": "r²SCAN", "starting_structure": "a measured one from the Crystallography Open Database"}, "values": {"band_gap_by_B3LYP_in_eV": 4.11}, "notes_on_the_results": {"notes": ["Band gap (B3LYP): 4.11 eV, direct, at Γ. r²SCAN's own gap is 3.25 eV, and direct."]}, "run_times": {"this_calculation": ["B3LYP single point with band energies (22 atoms, 15 k-points, bands at 5 k-points): 1.8 min on 16 vCPUs (Intel Xeon)."]}}